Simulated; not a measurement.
{"formula": "Zr2Ni2Ge", "space_group": "P4/mbm", "property": "Bader charges", "method": {"name": "r²SCAN, with Bader's analysis of the density", "program": "our DFT code", "known_error": "In our tests on over 100 crystals, our DFT code's and VASP's mean charges of an element differed by 0.01 e in the median, and by about 0.3 e at most, in perchlorates, where our DFT code's match a calculation with all the electrons."}, "notes": ["A Bader charge is not an oxidation state: in a salt it's usually smaller, and in an alloy it also counts how the atoms share the space.", "Our own script averages the atoms' charges, and gives any maximum of the density on a bond between two like atoms of a non-metal or metalloid to those atoms.", "Electrons between the atoms, as in an electride, count as an atom's unless the density has a maximum there."], "structure": {"cell": {"a": 6.845, "c": 3.403}, "sites": [["Zr", "4g", 0.1751, 0.6751, 0], ["Ni", "4h", 0.3741, 0.8741, 0.5], ["Ge", "2b", 0, 0, 0.5]], "relaxed_in": "r²SCAN", "starting_structure": "a calculated one from the Alexandria database"}, "values": {"mean_charges_e": {"Zr": 1.53, "Ni": -1.11, "Ge": -0.84}, "mean_basin_volumes_Å3": {"Zr": 13.8, "Ni": 15.8, "Ge": 20.7}}, "ground_state": {"method": "r²SCAN", "program": "our DFT code", "energy_above_hull_meV_per_atom": 127, "magnetic_order": "none"}, "notes_on_the_results": {"notes": ["The remaining notes are on the crystal's structure and ground state.", "Another structure of this formula, one built by analogy in space group P4_2/mnm, lies 7 meV per atom below the crystal."]}, "run_times": {"this_property": ["Our DFT code, r²SCAN single point with Bader charges (10 atoms, 500 k-points): 40 s on 4 vCPUs (Intel Xeon)."]}}